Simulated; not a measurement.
{"formula": "Au(SeO3)Cl", "space_group": "P-1", "property": "spin–orbit splittings at the band edges", "method": {"name": "r²SCAN with spin–orbit coupling", "program": "dft", "known_error": "In our tests on 11 semiconductors with no atom heavier than tellurium, r²SCAN's split-off energies were typically 5% under the measured ones (in Carrier and Wei, arXiv:cond-mat/0403409), while its gaps are usually too narrow, and its spin splittings have had only one test against measurement (Sakano et al., arXiv:1205.3005)."}, "notes": ["The bands, and so the gap, were made self-consistent with spin–orbit coupling, with no atom moved.", "The crystal has an inversion, which with time reversal keeps every level twofold, so no band's spins are split.", "Coordinates of k are in the reciprocal axes of the conventional cell.", "The remaining notes are on the crystal's structure and ground state.", "In our tests on compounds of Rh, Ir, Pd, Pt or Au with oxygen or a halogen, the gap in r²SCAN+rVV10 was typically 30 to 50% narrower than HSE06's, which may itself be too wide."], "structure": {"cell": {"a": 4.171, "b": 9.725, "c": 10.543, "alpha": 80.25, "beta": 87.65, "gamma": 86.92}, "sites": [["Au", "1a", 0, 0, 0], ["Au", "1b", 0, 0, 0.5], ["Au", "2i", 0.003, 0.5801, 0.1864], ["Se", "2i", 0.2212, 0.7134, 0.8982], ["Se", "2i", 0.3072, 0.1337, 0.7263], ["Cl", "2i", 0.2719, 0.1992, 0.432], ["Cl", "2i", 0.357, 0.497, 0.654], ["O", "2i", 0.0288, 0.7628, 0.2457], ["O", "2i", 0.0864, 0.0043, 0.6831], ["O", "2i", 0.0695, 0.3982, 0.1261], ["O", "2i", 0.0886, 0.1706, 0.0699], ["O", "2i", 0.3447, 0.6468, 0.0502], ["O", "2i", 0.3766, 0.0459, 0.8788]], "relaxed_in": "r²SCAN+rVV10", "starting_structure": "a measured one from the Crystallography Open Database"}, "values": {"r²SCAN_gap_without_the_coupling_eV": 1.71, "r²SCAN_gap_with_the_coupling_eV": 1.72, "valence_top_at": "near k = (0, 0.08, 0.25)", "conduction_bottom_at": "zone-boundary point k = (0.5, 0, 0.5)", "valence_spin_splitting_meV": 0, "valence_spin_splitting_coefficient_α_eV_Å": 0, "conduction_spin_splitting_meV": 0, "conduction_spin_splitting_coefficient_α_eV_Å": 0}, "ground_state": {"method": "r²SCAN+rVV10", "program": "dft", "energy_above_hull_meV_per_atom": 0, "magnetic_order": "none"}, "notes_on_the_results": {"notes": ["Without the coupling, neither edge is a threefold level that lies clear of the other bands, so no split-off energy is given."]}, "run_times": {"this_property": ["r²SCAN single point (24 atoms, 24 k-points): 25 s on 4 vCPUs (AMD EPYC).", "r²SCAN single point (24 atoms, 96 k-points): 20 s on 16 vCPUs (AMD EPYC).", "r²SCAN single point with band energies, 3 runs (24 atoms, 24 k-points): from 13 s (bands at 30 k-points) to 21 s (bands at 109 k-points) on 16 vCPUs (AMD EPYC), summing to 54 s.", "r²SCAN+SOC single point with band energies (24 atoms, 24 k-points, with a search for the band edges over many further k-points): 41 s on 16 vCPUs (AMD EPYC).", "Together these used 32 vCPU-minutes."]}}